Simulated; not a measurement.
{"formula": "CsRb2SiF7", "space_group": "P4/mbm", "property": "relaxed structure and formation energy", "method": {"name": "r²SCAN", "program": "dft", "known_error": "On oxides and halides in our tests, it missed measured formation enthalpies by 0.07 eV per atom and volumes by 1% on average. Its competing phases and elements may have used one too. Put on one zero, their energies agreed within 0.13 meV per atom in nine of ten, but about one magnetic run in fifty ended in another state."}, "notes": ["A learned potential took the relaxation's first steps, and DFT finished it. No distortion of lower symmetry was looked for, except any that an order of spins or orbitals brings, so the crystal may be unstable against one.", "The hull is built from a list of measured and predicted phases of these elements, in the same method. Most of those were relaxed by a learned potential and then loosely by DFT, which in a few left the potential's cell as it was.", "A label such as F1 counts that element's sites, in the structure's order.", "The formation energy is relative to bcc Cs, bcc Rb, diamond Si and F₂ molecules.", "Our list of phases has no other structure of this formula, so none was compared.", "The gap of a halide in r²SCAN is typically 25 to 35% too narrow, by our tests."], "values": {"formation_energy_eV_per_atom": -3.332, "energy_above_hull_meV_per_atom": 0, "cohesive_energy_eV_per_atom": 4.51, "band_gap_eV": 6.63, "gap_is_direct": true, "least_direct_gap_eV": 6.63, "density_g_per_cm3": 4.09, "volume_Å3_per_atom": 17.18, "magnetic_order": "none", "dimensions_of_bonding": 3, "is_polar": false, "nearest_neighbours_Å": {"Si–F": 1.69, "Rb–F": 2.86, "Cs–F": 2.93}, "neighbours": {"Cs": "6 F (2 at 2.93 and 4 at 3.06 Å) [CsF₆ octahedron; 8 more F at 3.50 Å]", "Rb": "10 F at 2.86 to 3.03 Å", "Si": "6 F (2 at 1.69 and 4 at 1.70 Å) [SiF₆ octahedron]", "F1": "4 Rb at 2.91 Å and 2 Cs at 2.93 Å", "F2": "1 Si at 1.69 Å, 2 Rb at 2.97 Å and 2 Cs at 3.06 Å", "F3": "1 Si at 1.70 Å and 3 Rb (1 at 2.86 and 2 at 3.03 Å)"}, "shortest_distances_of_other_pairs_Å": {"Rb–Si": 3.66}, "lowest_mixture_of_other_formulas": [{"formula": "Rb3SiF7", "space_group": "P4/mbm", "share_of_atoms": 0.667, "formation_energy_eV_per_atom": -3.325, "structure_is_from": "the Materials Project"}, {"formula": "Cs3SiF7", "space_group": "P4/mbm", "share_of_atoms": 0.333, "formation_energy_eV_per_atom": -3.332, "structure_is_from": "the Materials Project"}], "energy_above_that_mixture_meV_per_atom": -5}, "measured": ["Measured at an unlisted temperature: a = 8.099 Å and c = 5.899 Å (Hofmann and Hoppe, Zeitschrift für anorganische und allgemeine Chemie 458, 151, 1979; COD 1531499). The relaxed volume is 2.3% smaller. In the measured cell, the relaxed fractional coordinates put every atom within 0.02 Å of its measured place.", "Measured: volume 17.59 Å³/atom (diffraction)."], "structure": {"cell": {"a": 8.031, "c": 5.859}, "sites": [["Cs", "2a", 0, 0, 0], ["Rb", "4h", 0.1935, 0.6935, 0.5], ["Si", "2d", 0, 0.5, 0], ["F", "2b", 0, 0, 0.5], ["F", "4g", 0.1488, 0.6488, 0], ["F", "8k", 0.3948, 0.8948, 0.2068]], "relaxed_in": "r²SCAN", "before_relaxation": {"source": "a measured one from the Crystallography Open Database", "space_group": "P4/mbm", "cell": {"a": 8.099, "c": 5.899}, "sites": [["Cs", "2a", 0, 0, 0], ["Rb", "4h", 0.195, 0.695, 0.5], ["Si", "2d", 0, 0.5, 0], ["F", "2b", 0, 0, 0.5], ["F", "4g", 0.1505, 0.6505, 0], ["F", "8k", 0.3936, 0.8936, 0.2067]]}}, "notes_on_the_results": {"notes": ["The relaxed crystal is itself among the listed phases, one from the Materials Project, and the Materials Project or the COD lists a sample in its space group.", "No moments survive from a start with parallel spins.", "The band gap is direct, at Γ."]}, "run_times": {"relaxation_and_ground_state": ["r²SCAN single point, 2 runs (22 atoms): 19 s (175 k-points) and 20 s (24 k-points, spin-polarised) on 4 vCPUs (AMD EPYC).", "r²SCAN relaxation (22 atoms, 24 k-points, 4 steps): 22 s on 4 vCPUs (AMD EPYC).", "r²SCAN single point with band energies (22 atoms, 24 k-points, bands at 58 k-points): 11 s on 16 vCPUs (AMD EPYC).", "r²SCAN single point with band energies (22 atoms, 24 k-points, bands at 5 k-points): 10 s on 4 vCPUs (AMD EPYC).", "Together these used 7.7 vCPU-minutes."]}}